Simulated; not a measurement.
{"property": "migration barrier of a dopant or an impurity", "host": "GaN", "host_structure": "wurtzite", "guest": "La", "defect": "interstitial La", "charge": 3, "unpaired_electrons": 0, "choice_of_charge": "Only this charge was tried. It needn't be the stable one at a given Fermi level.", "definition": "The highest point of the lowest path that was found on which the guest can travel without end in at least one direction, counted from the defect's lowest form (a form is a relaxed local minimum), at a fixed charge and spin. As for diffusion in equilibrium, the path needn't pass through that form, though a guest that starts there has to get out of it first. The guest may take a host atom's site while that atom stays beside it (within 3.3 Å for the lowest form, unless the path has a lower one, and about 4.7 Å on the way, or 0.3 Å more in the larger cell). It leaves out the energy to form the defect, and any trapping at others.", "method": "Plane-wave PAW DFT in our DFT code, on the host's r²SCAN lattice, with the supercell fixed and all atoms free. Forms were relaxed from many starts and joined by climbing-image elastic bands, in r²SCAN at 420 eV, in 96 sites with one mean-value k-point. The search then went on from its low forms and hops in 300 sites with one mean-value k-point. In all it took 156 relaxations and 125 bands in r²SCAN. r²SCAN's barrier is from single points on the deciding structures, at 520 eV with 2×2×2 k-points. HSE06's adds to each of those the change from r²SCAN to HSE06 in the 96-site cell, where both relaxed the forms and the bands. HSE06 had no search of its own. The barrier has no spin polarisation. Single points at 420 eV, with the searches' k-points, then tested the lowest form and the highest saddle against r²SCAN's triplet and, if that lay under 2.5 eV above, against a start with opposite spins. Warnings about magnetism can come from those. A charged cell has a uniform background, and no correction, which would nearly cancel in a barrier. There is no zero-point, thermal, spin–orbit or added dispersion term.", "known_errors": "Against measured barriers of interstitials, r²SCAN missed 13 in covalent semiconductors, mostly silicon, by 0.11 eV on average (at worst 0.75 too low); 5 of H, Li and He in TiO₂, SnO₂ and In₂O₃ by 0.42 eV on average (at worst 1.15 too low); and 10 loosely measured ones, most in nitrides, by 0.43 eV on average (at worst 1.15 too low). HSE06 did about as well. None was of a halogen or in HfO₂, ZrO₂ or Al₂O₃, and a measured barrier can include trapping or be along a harder direction. The search can miss a lower form or path. A second one, with other random starts and twice the effort, moved 3 of 97 barriers by over 0.1 eV. VASP, on the same structures, came within 0.02 eV of 18 r²SCAN barriers of closed-shell defects in hosts with a gap, on average, and 0.11 at worst.", "doubts": ["Some of these results are doubtful; see the notes after them."], "migration_barrier_eV": {"r2SCAN": 0.86, "HSE06": 0.84}, "r2SCAN_barrier_is_for_travel": "within the (0 0 1) plane", "directions": {"about": "These are r²SCAN's as relaxed, and those by extent count from form A. Directions and planes are in the conventional cell, and stand for their equivalents, which together may span more dimensions than one path does. All but the lowest had a lighter search, and so are upper bounds.", "r2SCAN_barriers_by_extent_of_travel_eV": {"within the (0 0 1) plane": 0.86, "in all three dimensions": 1.4}, "if_it_never_rests_on_a_host_site": {"r2SCAN_barrier_eV": 0.32, "from_a_form_whose_r2SCAN_energy_is_eV": 0.54, "which_is": "La between the sites. Nearest to the guest are 1 N at 2.12 Å, 4 N at 2.43 to 2.48 Å and 1 Ga at 2.57 Å."}}, "path": {"about": "Structures and energies here are r²SCAN's as relaxed, before the final single points, and energies count from form A. A letter stands for all of a form's copies by symmetry, and a hop may be taken either way. Up to five of the lowest forms are listed, with those on the path. Other atoms than those named may lie well off their sites.", "forms": {"A": {"r2SCAN_energy_eV": 0.0, "is": "La 0.4 Å from a site of Ga, with a displaced Ga atom 2.8 Å from it. Nearest to the guest are 2 N at 2.22 Å and 2 N at 2.44 to 2.45 Å."}, "B": {"r2SCAN_energy_eV": 0.08, "is": "La on a site of Ga, with a displaced Ga atom 3.1 Å from it. Nearest to the guest are 4 N at 2.25 to 2.37 Å."}, "C": {"r2SCAN_energy_eV": 0.12, "is": "La 0.6 Å from a site of Ga, with a displaced Ga atom 2.7 Å from it. Nearest to the guest are 1 N at 2.15 Å and 3 N at 2.35 to 2.50 Å."}, "D": {"r2SCAN_energy_eV": 0.27, "is": "La 0.6 Å from a site of Ga, with a displaced Ga atom 2.8 Å from it. Nearest to the guest are 4 N at 2.17 to 2.43 Å."}, "E": {"r2SCAN_energy_eV": 0.54, "is": "La between the sites. Nearest to the guest are 1 N at 2.12 Å, 4 N at 2.43 to 2.48 Å and 1 Ga at 2.57 Å."}, "F": {"r2SCAN_energy_eV": 0.82, "is": "La between the sites. Nearest to the guest are 4 N at 2.21 to 2.49 Å, 4 Ga at 2.64 to 2.73 Å and 2 N at 2.71 Å."}}, "hops": [{"hop": 1, "between": ["E", "F"], "largest_moves": "Ga by 1.0 Å and La by 0.7 Å", "r2SCAN_energies_along_it_eV": [0.54, 0.74, 0.86, 0.83, 0.82], "is_the_highest": true}, {"hop": 2, "between": ["E", "E"], "largest_moves": "La by 1.8 Å", "r2SCAN_energies_along_it_eV": [0.54, 0.78, 0.78, 0.66, 0.54]}], "a_sequence_of_hops_that_repeats": [1, 1, 2], "at_the_highest_saddle": "Nearest to the guest are 5 N at 2.15 to 2.57 Å and 2 Ga at 2.65 Å.", "r2SCAN_top_of_the_lowest_path_found_that_passes_through_A_as_relaxed_eV": 1.02}, "r2SCAN_as_relaxed_by_sites_in_the_supercell_eV": {"96": 0.74, "300": 0.86, "96, for the larger cell's form and saddle": 0.74}, "structures": {"about": "The cells are the host's r²SCAN ones. The atoms are those within 4.5 Å of the guest, in Å from it, as r²SCAN relaxed them. The saddle needn't lie beside the lowest form.", "space_group": "P6_3mc (186)", "conventional_cell_ang": [[3.183, 0.0, 0.0], [-1.591, 2.757, 0.0], [0.0, 0.0, 5.183]], "supercell_ang": [[0.0, 0.0, 15.55], [15.915, 0.0, 0.0], [-7.957, 13.783, 0.0]], "lowest_form": ["La 0.00 0.00 0.00", "N 1.68 0.98 -1.06", "N -0.28 -0.16 2.20", "N -0.43 -2.16 -1.05", "N -2.09 0.72 -1.05", "Ga -1.92 -1.10 -1.75", "Ga 1.38 0.80 2.54", "Ga 3.06 -0.12 -0.29", "Ga 1.42 2.72 -0.29", "Ga -0.30 -2.05 2.49", "Ga -1.94 0.77 2.49", "Ga 1.32 -2.97 -0.28", "Ga -1.92 2.64 -0.28", "N 2.86 -0.15 1.68", "N 1.29 2.56 1.68", "Ga 1.39 0.81 -2.92", "N -0.32 -0.18 -3.42", "N 1.26 -2.89 1.67", "N -1.88 2.54 1.67", "N 2.86 -1.97 -0.91", "N -0.28 3.47 -0.91", "Ga -1.91 -3.13 -0.14", "Ga -3.67 -0.08 -0.14", "Ga -0.16 -2.14 -3.07", "Ga -1.94 0.94 -3.07", "N -1.89 -2.93 1.75", "N -3.49 -0.16 1.75", "N -3.44 -1.98 -0.93", "Ga 2.88 -1.99 2.33", "Ga -0.29 3.50 2.33"], "highest_saddle": ["La 0.00 0.00 0.00", "N 1.08 0.87 1.64", "N -0.48 -1.88 1.22", "N 1.09 -1.02 -1.88", "N -2.09 0.88 0.98", "N -0.59 1.79 -1.74", "Ga 1.16 0.98 -2.18", "Ga 1.19 -1.13 2.09", "Ga -2.32 0.94 -1.08", "Ga -0.60 -2.06 -1.75", "Ga -0.56 1.95 1.93", "N -2.15 -0.94 -1.67", "Ga -2.17 -1.02 1.76", "N 2.62 -1.86 1.01", "Ga 2.66 -1.91 -0.97", "N 2.73 1.84 -1.72", "Ga 2.71 1.83 1.77", "Ga -0.54 3.63 -0.95", "N -0.53 3.62 1.01", "Ga -0.54 -3.74 1.67", "Ga 1.11 -1.09 -3.86", "N 1.09 -1.02 3.92", "Ga -0.70 1.89 -3.74", "N -0.58 1.83 3.80", "N -0.55 -3.88 -1.70", "N -3.71 -1.89 1.00", "Ga -3.74 -1.91 -0.94", "N -2.14 -0.96 3.68", "N 1.07 0.90 -4.14", "Ga -2.23 -0.94 -3.67", "Ga 4.24 0.86 -0.94", "N 4.23 0.88 1.01", "Ga -3.73 1.79 1.65"]}, "notes_on_the_results": {"doubts": ["In r²SCAN a form with the displaced host atom further from the guest, or the host further rearranged, lies up to 0.8 eV below the lowest compact form. It isn't the zero here, so the barrier may be too low by that much, or the defect may break up before it travels."]}, "warnings_in_any_run_including_those_set_aside": {"cutoff_below_recommended": "The cutoff of 420 eV is below the recommended 500 eV.", "barrier_in_doubt": "The path is highest at an end point, so it has no barrier, to the accuracy of force_tolerance.", "neb_end_point": "The last end point is at least 0.075 eV higher than another geometry on the same side of the energy maximum, so the barrier from this end point is underestimated.", "lost_moment": "An atom or the cell lost its initial magnetic moment."}, "run_times": ["a first look at one charge, with several r²SCAN relaxations side by side, in our DFT code (97 atoms): 222 s on 16 vCPUs (AMD EPYC).", "a stretch of the search, which is many r²SCAN relaxations and elastic bands, in our DFT code, 6 runs (97 to 301 atoms): 2,155 to 6,740 s each on 16 vCPUs (AMD EPYC).", "r²SCAN single point, in our DFT code, 2 runs (97 atoms): 14 to 19 s each on 16 vCPUs (AMD EPYC).", "r²SCAN single point, at the higher cutoff and on the finer mesh, in our DFT code, 5 runs (301 atoms): 375 to 468 s each on 16 vCPUs (AMD EPYC).", "relaxations in r²SCAN and then in HSE06, in our DFT code, 3 runs (97 atoms): 91 to 95 s each on 16 vCPUs (AMD EPYC).", "elastic bands in r²SCAN and then in HSE06, with their ends' relaxations, in our DFT code, 2 runs (97 atoms): 421 to 529 s each on 16 vCPUs (AMD EPYC).", "HSE06 single point, in our DFT code (97 atoms): 70 s on 16 vCPUs (AMD EPYC).", "r²SCAN single points that test a closed shell against spin-polarised states, in our DFT code, 3 runs (97 to 301 atoms): 42 to 513 s each on 16 vCPUs (AMD EPYC)."]}